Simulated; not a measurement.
{"formula": "BaNiIrCu", "space_group": "R3m", "property": "plasma frequency and Fermi velocity", "method": {"name": "r²SCAN", "program": "The DFT code and BoltzTraP2 26.3.1", "known_error": "In our tests on 28 metals, its plasma frequencies missed the measured ones by 13% in the median and were mostly too high, most of all in the magnets Fe and FeSn, at 1.7 and 2.6 times the measured."}, "notes": ["BoltzTraP2 interpolated the bands from 786 irreducible k-points. The sums over the Fermi surface are at 300 K, without spin–orbit coupling. The plasma frequency is Drude's, unscreened. All electrons are taken to have one mean free path λ, which isn't calculated. Correlations that make electrons heavier are left out."], "structure": {"cell": {"a": 4.236, "c": 16.201}, "sites": [["Ba", "3a", 0, 0, 0], ["Ni", "3a", 0, 0, 0.1821], ["Ir", "3a", 0, 0, 0.5052], ["Cu", "3a", 0, 0, 0.8151]], "relaxed_in": "r²SCAN", "starting_structure": "a calculated one from the Alexandria database"}, "values": {"plasma_frequency_eV": 3.05, "rms_fermi_velocity_1e5_m_per_s": 4.1, "resistivity_times_mean_free_path_1e-16_ohm_m2": 23.8, "lowest_plasma_frequency_eV": 1.56, "highest_plasma_frequency_eV": 3.57, "resistivity_times_mean_free_path_along_best_axis_1e-16_ohm_m2": 17.0, "resistivity_times_mean_free_path_along_worst_axis_1e-16_ohm_m2": 125}, "ground_state": {"method": "r²SCAN", "program": "dft", "energy_above_hull_meV_per_atom": 38, "magnetic_order": "none"}, "notes_on_the_results": {"notes": ["The plasma frequency is 3.57 eV in the ab plane and 1.56 along c, with a root mean square of 3.05. On their own k-mesh, these sums have 0.45 states per eV and atom at the Fermi level.", "The resistivity times λ is 17.0 × 10⁻¹⁶ Ω m² in the ab plane and 125 along c, with a harmonic mean of 23.8."]}, "run_times": {"this_property": ["r²SCAN single point with band energies, 4 runs (4 atoms, 675 k-points): from 18 s (bands at 133 k-points) to 28 s (bands at 320 k-points) on 4 vCPUs (AMD EPYC), summing to 97 s.", "r²SCAN single point with band energies (4 atoms, 675 k-points, bands at 786 k-points): 16 s on 16 vCPUs (AMD EPYC).", "BoltzTraP2, band interpolation and Boltzmann transport, 3 runs (4 atoms, 3 bands): from 5 s (133 irreducible k-points) to 8 s (786 irreducible k-points) on 4 vCPUs (AMD EPYC), summing to 18 s.", "Together these used 12 vCPU-minutes."]}}